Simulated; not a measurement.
{"formula": "Ba2Pd4AuGe3", "space_group": "P-4m2", "property": "optical response and colour of a metal", "method": {"name": "r²SCAN", "program": "dft", "known_error": "In our tests on 21 metals, its reflectance near 633 nm missed the measured one by 4 percentage points in the median, but by 19 to 28 in copper, TiN and AuAl₂, and in an earlier test by 38 in VN."}, "notes": ["The spectrum is that of independent particles, without local fields or spin–orbit coupling. The free electrons' damping isn't calculated, but taken as 0.1 eV. The transitions between bands are smeared by 0.1 eV, and their lifetimes, which would smooth peaks and dips, are left out.", "A reflectance is a flat surface's at normal incidence, and the colour is that of its mirror reflection in daylight. They and ε are means over polarisations. The film is free-standing and has that mean ε, and the sunlight is AM1.5G. The sphere is far smaller than the wavelength, and a value for a range is a mean over photon energy. The dip is the lowest clear local minimum from 390 to 750 nm, and its place is only rough.", "The lowest plasmon is taken as the first energy at which ε₁ rises through zero with an ε₂ under 2, or under 5 if that zero is sharp. The strongest peak of energy loss can lie far higher. Over 8 eV ε₁ often grazes zero, so the plasmon can be many eV wide, and another zero could have counted. Its energy hasn't been tested against measurement."], "structure": {"cell": {"a": 4.552, "c": 10.335}, "sites": [["Ba", "2g", 0, 0.5, 0.2549], ["Pd", "1a", 0, 0, 0], ["Pd", "1b", 0.5, 0.5, 0], ["Pd", "2g", 0, 0.5, 0.6431], ["Au", "1c", 0.5, 0.5, 0.5], ["Ge", "1d", 0, 0, 0.5], ["Ge", "2g", 0, 0.5, 0.8887]], "relaxed_in": "r²SCAN", "starting_structure": "a calculated one from the Alexandria database"}, "values": {"unscreened_plasma_energy_of_free_electrons_eV": 4.29, "least_unscreened_plasma_energy_over_polarisations_eV": 2.73, "polarisation_of_plasmon_and_onset": "across c", "lowest_plasmon_eV": 11.86, "interband_onset_eV": null, "reflectance_percent": {"450 nm": 34, "550 nm": 52, "633 nm": 58, "650 nm": 59}, "permittivity_at_633_nm": {"ε1": -6.0, "ε2": 11}, "dip_in_reflectance": {"wavelength_nm": 450, "reflectance_percent": 34}, "interband_ε2": {"0.5 eV": 67, "0.75 eV": 50, "1 eV": 28, "1.25 eV": 20, "1.5 eV": 16, "2 eV": 10, "3 eV": 9.0, "5 eV": 6.5}, "plasmonic_quality_−ε1/ε2_at_633_nm": 0.55, "colour_CIELAB": {"L*": 77, "a*": -1, "b*": 16, "C*": 16}, "sunlight_absorbed_by_an_opaque_piece_percent": 40, "daylight_through_a_10_nm_film_percent": 42, "width_of_hyperbolic_range_eV": 0.0, "absorption_of_a_small_sphere_in_water_um2_per_um3": {"400 to 700 nm": 28, "700 to 1350 nm": 6.6}, "mean_interband_ε2_from_800_to_2500_nm": 34}, "ground_state": {"method": "r²SCAN", "program": "dft", "energy_above_hull_meV_per_atom": 86, "magnetic_order": "none"}, "notes_on_the_results": {"notes": ["The free electrons' plasma energy is 4.29 eV (4.9 across c and 2.7 along c). The plasmon is given for light polarised across c, where the crystal conducts best. That polarisation's ε₁ first rises through zero at 2.67 eV, but with an ε₂ of 6.5 that is too damped to count as a plasmon. The lowest zero that is sharp, or has little loss, is the plasmon at 11.86 eV.", "Up to 8 eV, the mean ε₂ of the transitions between bands has a local peak of 9.0 at 3.0 eV. For light polarised across c, the ε₂ of the transitions between bands is already over 1 at 0.3 eV, the lowest energy that is looked at, so no onset is given. A clear window, in which it stays under 1 just above the plasmon, is looked for only where the plasmon lies under 5 eV.", "Between 0.5 and 5 eV, a small sphere of it in water absorbs with its most prominent peak at 2.56 eV, where its cross-section for each volume is 37 μm² per μm³ and ε is −1.4 + 6.7i for the polarisation that absorbs most. By 5 eV that cross-section has risen further, to 59. The sphere's plasmon needs ε₁ near −3.5 and a small ε₂.", "From 0.31 eV to 0.63 eV, ε₁ is negative for one polarisation and positive for another, and that is the widest of several such stretches. But to count as hyperbolic it has to be larger in size than ε₂ in both, and no such range is 0.05 eV wide. Within that stretch it comes nearest at 0.46 eV, where ε is −94 + 88i across c and 11 + 90i along c."]}, "run_times": {"this_property": ["r²SCAN single point with independent-particle optics (10 atoms, 294 k-points, 147-point k-mesh for the optics, 172 bands, k·p interpolation between the k-points): 1.9 min on 4 vCPUs (AMD EPYC)."]}}